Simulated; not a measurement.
{"formula": "NbCrMnAl", "space_group": "F-43m", "property": "Bader charges", "method": {"name": "r²SCAN, with Bader's analysis of the density", "program": "our DFT code", "known_error": "In our tests on over 100 crystals, our DFT code's and VASP's mean charges of an element differed by 0.01 e in the median, and by about 0.3 e at most, in perchlorates, where our DFT code's match a calculation with all the electrons."}, "notes": ["A Bader charge is not an oxidation state: in a salt it's usually smaller, and in an alloy it also counts how the atoms share the space.", "Our own script averages the atoms' charges, and gives any maximum of the density on a bond between two like atoms of a non-metal or metalloid to those atoms.", "Electrons between the atoms, as in an electride, count as an atom's unless the density has a maximum there.", "The remaining notes are on the crystal's structure and ground state.", "r²SCAN puts the magnetic metals Cr, Fe and Co too low in energy beside many of their compounds, so one that has been made can seem unstable, most of all where that element is among its competing phases.", "r²SCAN can give a metal moments that are too large, or that the real one lacks, and can choose the wrong order."], "values": {"mean_charges_e": {"Nb": 0.45, "Cr": -0.27, "Mn": -0.95, "Al": 0.77}, "mean_basin_volumes_Å3": {"Nb": 15.3, "Cr": 14.1, "Mn": 15.9, "Al": 10.3}}, "structure": {"cell": {"a": 6.061}, "sites": [["Nb", "4a", 0, 0, 0], ["Cr", "4c", 0.25, 0.25, 0.25], ["Mn", "4d", 0.75, 0.75, 0.75], ["Al", "4b", 0.5, 0.5, 0.5]], "relaxed_in": "r²SCAN", "starting_structure": "a calculated one from the Open Quantum Materials Database"}, "ground_state": {"method": "r²SCAN", "program": "our DFT code", "energy_above_hull_meV_per_atom": 37, "magnetic_order": "ferrimagnetic"}, "run_times": {"this_property": ["Our DFT code, r²SCAN single point with Bader charges (4 atoms, 9×9×9 k-mesh, spin-polarised): 27 s on 4 vCPUs (AMD EPYC)."]}}